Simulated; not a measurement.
{"formula": "Bi9Sb", "space_group": "Cm", "property": "relaxed structure and formation energy", "method": {"name": "r²SCAN+rVV10", "program": "dft"}, "notes": ["A learned potential took the relaxation's first steps, and DFT finished it. No distortion of lower symmetry was looked for, except any that an order of spins or orbitals brings, so the crystal may be unstable against one.", "The hull is built from a list of measured and predicted phases of these elements, in the same method. Most of those were relaxed by a learned potential and then loosely by DFT, which in a few left the potential's cell as it was.", "Without spin–orbit coupling, which lowers free atoms of Tl, Pb, Bi and Po, the cohesive energy is too high.", "A label such as Bi1 counts that element's sites, in the structure's order.", "The formation energy is relative to rhombohedral Bi and rhombohedral Sb.", "Our list of phases has no other structure of this formula, so none was compared."], "values": {"formation_energy_eV_per_atom": 0.001, "energy_above_hull_meV_per_atom": null, "cohesive_energy_eV_per_atom": 2.57, "band_gap_eV": 0.0, "states_at_fermi_level_per_eV_per_atom": null, "unenhanced_sommerfeld_coefficient_mJ_per_K2_per_mol_of_atoms": null, "density_g_per_cm3": 9.47, "volume_Å3_per_atom": 35.13, "magnetic_order": "none", "formation_energy_with_spin_orbit_eV_per_atom": 0.005, "band_gap_with_spin_orbit_eV": 0.0, "states_at_fermi_level_with_spin_orbit_per_eV_per_atom": null, "dimensions_of_bonding": 3, "is_polar": true, "nearest_neighbours_Å": {"Bi–Sb": 2.99, "Bi–Bi": 3.06}, "neighbours": {"Bi1": "4 Bi (3 at 3.07 and 1 at 3.51 Å) and 2 Sb at 3.49 Å", "Bi2, Bi4, Bi5, Bi6, Bi8 and Bi9": "6 Bi (3 at 3.06 to 3.08 and 3 at 3.51 to 3.58 Å) [octahedron, uneven bonds, angles 77 to 96°]", "Bi3": "2 Sb at 3.00 Å and 4 Bi (1 at 3.08, 1 at 3.53 and 2 at 3.58 Å)", "Bi7": "1 Sb at 2.99 Å and 4 Bi (2 at 3.06 and 2 at 3.53 Å)", "Sb": "6 Bi (3 at 2.99 to 3.00 and 3 at 3.49 to 3.59 Å) [octahedron, uneven bonds, angles 79 to 97°]"}, "lowest_mixture_of_other_formulas": null, "energy_above_that_mixture_meV_per_atom": null}, "measured": ["Measured on Bi0.90Sb0.10 (alloy, R-3m): band gap 0.02 eV (fit to thermopower against temperature)."], "structure": {"cell": {"a": 24.269, "b": 4.497, "c": 6.558, "beta": 101.04}, "sites": [["Bi", "2a", 0, 0, 0], ["Bi", "2a", 0.011, 0, 0.5417], ["Bi", "2a", 0.1941, 0, 0.1979], ["Bi", "2a", 0.2108, 0, 0.7448], ["Bi", "2a", 0.397, 0, 0.3974], ["Bi", "2a", 0.4125, 0, 0.9434], ["Bi", "2a", 0.5982, 0, 0.5932], ["Bi", "2a", 0.7981, 0, 0.8022], ["Bi", "2a", 0.8099, 0, 0.3443], ["Sb", "2a", 0.6106, 0, 0.148]], "relaxed_in": "r²SCAN+rVV10", "before_relaxation": {"source": "a guess, made by putting other elements into another crystal's structure, and relaxing or resizing it with learned potentials", "space_group": "Cm", "cell": {"a": 24.704, "b": 4.488, "c": 6.631, "beta": 99.64}, "sites": [["Bi", "2a", 0, 0, 0], ["Bi", "2a", 0.0113, 0, 0.5449], ["Bi", "2a", 0.1924, 0, 0.1929], ["Bi", "2a", 0.2112, 0, 0.7429], ["Bi", "2a", 0.3977, 0, 0.4004], ["Bi", "2a", 0.414, 0, 0.9504], ["Bi", "2a", 0.5971, 0, 0.5854], ["Bi", "2a", 0.7968, 0, 0.7996], ["Bi", "2a", 0.8126, 0, 0.3487], ["Sb", "2a", 0.6108, 0, 0.1474]]}}, "notes_on_the_results": {"notes": ["The values with spin–orbit coupling rest on a further run, with no atom moved. All the others leave it out. Its states at the Fermi level have no value with spin–orbit coupling, since the further runs, on their own k-points, don't agree well enough with the ground state.", "The strongest bonds, judged by their lengths, form a three-dimensional network, which would be layers without the Bi–Bi bonds of 3.51 Å or more.", "The relaxed crystal is itself among the listed phases, one built by analogy with a form of Y₅Bi₄Sb.", "No moments survive from a start with parallel spins.", "It has no gap, as the valence and conduction bands overlap, by at least 0.27 eV.", "With spin–orbit coupling any gap is at most 0.02 eV.", "No value is given for the states at the Fermi level or the Sommerfeld coefficient, since the k-mesh may be too coarse for them."], "on_the_method": {"known_error": "On compounds with a large volume per atom in our tests, it missed measured formation enthalpies by 0.06 eV per atom and volumes by 1.7% on average. Its competing phases and elements may have used any of our builds. Put on one zero, their energies agreed within 0.13 meV per atom in nine of ten, but about one magnetic run in fifty ended in another state."}}, "run_times": {"relaxation_and_ground_state": ["The learned potential PET-MAD, first guess at the structure, which DFT may not use (10 atoms): 10 s on 4 vCPUs (Intel Xeon).", "r²SCAN+rVV10 single point, 2 runs (10 atoms): 17 s (96 k-points, light settings) and 20 s (25 k-points, spin-polarised) on 4 vCPUs (AMD EPYC).", "r²SCAN+rVV10 single point (10 atoms, 96 k-points, spin-polarised, light settings): 13 s on 16 vCPUs (AMD EPYC).", "r²SCAN+rVV10 relaxation, 2 runs (10 atoms): 28 s (120 k-points, 8 steps) and 38 s (336 k-points, 5 steps) on 16 vCPUs (AMD EPYC).", "r²SCAN+rVV10 single point with band energies, 3 runs (10 atoms, 144 k-points): from 16 s (bands at 45 k-points) to 26 s (bands at 180 k-points) on 16 vCPUs (AMD EPYC), summing to 61 s.", "r²SCAN+rVV10 single point with density of states (10 atoms, 64 k-points, 512-point k-mesh for the density of states): 22 s on 16 vCPUs (AMD EPYC).", "r²SCAN+rVV10+SOC single point with density of states (10 atoms, 64 k-points, 512-point k-mesh for the density of states): 4.5 min on 16 vCPUs (AMD EPYC).", "r²SCAN+rVV10+SOC single point with band energies (10 atoms, 64 k-points, bands at 11 k-points): 29 s on 16 vCPUs (AMD EPYC).", "Together these used 2.1 vCPU-hours."]}}